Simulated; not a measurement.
{"formula": "Ba5AlI5", "space_group": "C2/m", "property": "relaxed structure and formation energy", "method": {"name": "r²SCAN+rVV10", "program": "our DFT code"}, "notes": ["A learned potential took the relaxation's first steps, and DFT finished it. No distortion of lower symmetry was looked for, except any that an order of spins or orbitals brings, so the crystal may be unstable against one.", "The values with spin–orbit coupling rest on a further run, with no atom moved. All the others leave it out. In our tests on six compounds, our DFT code and VASP differed by 0.01 eV per atom on average in the coupling's effect on the formation energy.", "The hull is built from a list of measured and predicted phases of these elements, in the same method. Most of those were relaxed by a learned potential and then loosely by DFT, which in a few left the potential's cell as it was.", "A label such as Ba1 counts that element's sites, in the structure's order.", "The formation energy is relative to bcc Ba, fcc Al and solid I₂.", "Our list of phases has no other structure of this formula, so none was compared."], "caution": "Some of these results are doubtful; see the notes after them.", "structure": {"cell": {"a": 15.808, "b": 6.982, "c": 10.022, "beta": 109.04}, "sites": [["Ba", "2a", 0, 0, 0], ["Ba", "4i", 0.3455, 0, 0.684], ["Ba", "4i", 0.3441, 0, 0.1573], ["Al", "2b", 0, 0.5, 0], ["I", "2d", 0, 0.5, 0.5], ["I", "4i", 0.166, 0, 0.8236], ["I", "4i", 0.1799, 0, 0.34]], "relaxed_in": "r²SCAN+rVV10", "before_relaxation": {"source": "a calculated one from the Alexandria database", "space_group": "C2/m", "cell": {"a": 16.492, "b": 7.04, "c": 10.185, "beta": 108.72}, "sites": [["Ba", "2a", 0, 0, 0], ["Ba", "4i", 0.3491, 0, 0.6903], ["Ba", "4i", 0.3526, 0, 0.1594], ["Al", "2b", 0, 0.5, 0], ["I", "2d", 0, 0.5, 0.5], ["I", "4i", 0.1751, 0, 0.8396], ["I", "4i", 0.1887, 0, 0.3351]]}}, "values": {"formation_energy_eV_per_atom": -1.467, "energy_above_hull_meV_per_atom": 39, "cohesive_energy_eV_per_atom": 3.48, "band_gap_eV": 0.0, "states_at_fermi_level_per_eV_per_atom": 0.27, "unenhanced_sommerfeld_coefficient_mJ_per_K2_per_mol_of_atoms": 0.64, "density_g_per_cm3": 4.28, "volume_Å3_per_atom": 47.53, "magnetic_order": "none", "formation_energy_with_spin_orbit_eV_per_atom": -1.456, "band_gap_with_spin_orbit_eV": 0.0, "states_at_fermi_level_with_spin_orbit_per_eV_per_atom": 0.27, "dimensions_of_bonding": 3, "is_polar": false, "nearest_neighbours_Å": {"Ba–Al": 3.31, "Ba–I": 3.5}, "neighbours": {"Ba1": "2 Al at 3.49 Å and 4 I (2 at 3.61 and 2 at 3.66 Å)", "Ba2 and Ba3": "1 Al at 3.31 to 3.33 Å and 5 I at 3.50 to 3.63 Å", "Al": "6 Ba (2 at 3.31, 2 at 3.33 and 2 at 3.49 Å) [octahedron]", "I1": "4 Ba at 3.51 Å", "I2": "5 Ba at 3.50 to 3.61 Å", "I3": "5 Ba at 3.51 to 3.66 Å"}, "lowest_mixture_of_other_formulas": [{"formula": "Ba6AlI5", "space_group": "C2/m", "share_of_atoms": 0.694, "formation_energy_eV_per_atom": -1.389, "structure_is_by_analogy": true}, {"formula": "BaI2", "space_group": "Pnma", "share_of_atoms": 0.223, "formation_energy_eV_per_atom": -2.096, "structure_is_from": "the Materials Project"}, {"formula": "Ba2Al2I", "space_group": "P6_3/mmc", "share_of_atoms": 0.083, "formation_energy_eV_per_atom": -0.906, "structure_is_from": "OQMD"}], "energy_above_that_mixture_meV_per_atom": 39}, "notes_on_the_results": {"notes": ["The states at the Fermi level are averaged over about 0.1 eV. Its bands overlap so little that this average may be what gives it most of them, so they and the Sommerfeld coefficient are only rough.", "Through its 4 I, Ba1 shares edges with 2 Ba, and corners with 12 Ba (Ba–I–Ba 84 to 176°). Through its 5 I, Ba2 shares edges with 5 Ba, and corners with 9 Ba (Ba–I–Ba 83 to 180°). Through its 5 I, Ba3 shares edges with 6 Ba, and corners with 7 Ba (Ba–I–Ba 83 to 180°). That count leaves out Al.", "No moments survive from a start with parallel spins.", "It has no gap, as the valence and conduction bands overlap, by at least 0.15 eV.", "With spin–orbit coupling it has no gap, as the valence and conduction bands overlap by at least 0.16 eV. Without it there is none, as they overlap by at least 0.15 eV. The two overlaps come from different k-points, so a change in them needn't all be the coupling's."], "on_the_method": {"known_error": "On compounds with a large volume per atom in our tests, it missed measured formation enthalpies by 0.06 eV per atom and volumes by 1.7% on average. Its competing phases and elements may have used any of our builds. Put on one zero, their energies agreed within 0.13 meV per atom in nine of ten, but about one magnetic run in fifty ended in another state."}}, "run_times": {"relaxation_and_ground_state": ["The learned potential PET-MAD, first guess at the structure, which DFT may not use (11 atoms): 16 s on 4 vCPUs (Intel Xeon).", "Our DFT code, r²SCAN+rVV10 single point, 2 runs (11 atoms, spin-polarised): 11 s (36 k-points, light settings) and 16 s (30 k-points) on 16 vCPUs (Intel Xeon).", "Our DFT code, r²SCAN+rVV10 single point (11 atoms, 36 k-points, light settings): 15 s on 4 vCPUs (Intel Xeon).", "Our DFT code, r²SCAN+rVV10 relaxation, 2 runs (11 atoms): 11 s (200 k-points, 2 steps) and 15 s (72 k-points, 7 steps) on 16 vCPUs (AMD EPYC).", "Our DFT code, r²SCAN+rVV10 single point with band energies, 3 runs (11 atoms, 100 k-points): from 10 s (bands at 34 k-points) to 38 s (bands at 45 k-points) on 16 vCPUs, summing to 73 s.", "Our DFT code, r²SCAN+rVV10 single point with density of states (11 atoms, 36 k-points, 288-point k-mesh for the density of states): 17 s on 16 vCPUs (Intel Xeon).", "Our DFT code, r²SCAN+rVV10+SOC single point with density of states (11 atoms, 36 k-points, 288-point k-mesh for the density of states): 64 s on 16 vCPUs (Intel Xeon).", "Our DFT code, r²SCAN+rVV10+SOC single point with band energies (11 atoms, 36 k-points, bands at 14 k-points): 40 s on 16 vCPUs (Intel Xeon).", "Together these used 68 vCPU-minutes."]}}